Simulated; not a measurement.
{"formula": "Tl2MgNp3O12", "space_group": "P-1", "property": "Mössbauer parameters", "of": {"nucleus": "237Np"}, "method": {"name": "r²SCAN", "program": "dft", "known_error": "In our tests its isomer shifts missed 6 measured ones by 6 mm/s on average, of a range of 92."}, "notes": ["The parameters are for atoms at rest. They are calculated with harder PAW data than usual. Velocities are for the γ ray of 59.54 keV. They are calculated without the U, on the structure and in the magnetic order that r²SCAN+U gave. The coupling is eQVzz, for the ground level's tabulated quadrupole moment Q of +3886 mb (Stone, IAEA, INDC(NDS)-0833, 2021). A site's number counts its element's sites in the structure's order.", "The isomer shift is against NpAl₂, from the density at the nucleus by a straight line that is fitted to the measured shifts of 6 sites. So few sites, of which only one is in a metal, make the known error itself unsure. The one of Np(VI) was missed by 16 mm/s when it was left out of the fit. We haven't compared this nucleus's calculated couplings with measured ones.", "Spin–orbit coupling is left out, which can move the gradients at and beside Tl and Np. In our tests it moved some heavy elements' by next to nothing, and Bi's in Bi₂Se₃ by over half.", "The gradients are those of the magnetic state, whose order, uneven filling of the orbitals or slight distortion can give a site a gradient or an asymmetry that the structure's symmetry forbids.", "The remaining notes are on the crystal's structure and ground state.", "The ground state's moments on neptunium are the spins alone, without the orbital moments that spin–orbit coupling brings. The real moments on neptunium, and their order, may be quite different, or they may vanish.", "With spin–orbit coupling a gap in r²SCAN+U is usually too narrow, so it needn't be nearer the real one than the gap without.", "r²SCAN+U can choose the wrong magnetic order, or give one to a crystal that really has none.", "With a U, an order of the f orbitals can distort a crystal far more than it really does."], "caution": "The crystal's structure or ground state is in some doubt; see the notes after the results.", "structure": {"cell": {"a": 7.389, "b": 7.401, "c": 7.465, "alpha": 64.67, "beta": 64.7, "gamma": 64.91}, "sites": [["Tl", "2i", 0.4914, 0.6586, 0.7026], ["Mg", "1a", 0, 0, 0], ["Np", "1b", 0, 0, 0.5], ["Np", "1c", 0, 0.5, 0], ["Np", "1d", 0.5, 0, 0], ["O", "2i", 0.0555, 0.0574, 0.6855], ["O", "2i", 0.0692, 0.6849, 0.0497], ["O", "2i", 0.0719, 0.6624, 0.7026], ["O", "2i", 0.2987, 0.9364, 0.344], ["O", "2i", 0.3138, 0.9472, 0.9315], ["O", "2i", 0.3355, 0.3139, 0.9428]], "relaxed_in": "r²SCAN+U (U = 1 eV on Np)", "starting_structure": "a calculated one from the Alexandria database"}, "values": {"sites": {"Np1": {"isomer_shift_mm_per_s": -79, "quadrupole_coupling_mm_per_s": null}, "Np2": {"isomer_shift_mm_per_s": -81, "quadrupole_coupling_mm_per_s": null}, "Np3": {"isomer_shift_mm_per_s": -57, "quadrupole_coupling_mm_per_s": null}}, "mean_isomer_shift_mm_per_s": -72}, "ground_state": {"method": "r²SCAN+U", "program": "dft", "energy_above_hull_meV_per_atom": 98, "magnetic_order": "ferromagnetic", "kind_of_order_is_decided_in_this_method": false}, "notes_on_the_results": {"notes": ["At Np1 the calculation gives a quadrupole coupling eQVzz of +139.38 mm/s, from Vzz = +71.2 towards a neighbouring O and η = 0.68, with Vzz in 10²¹ V/m².", "At Np2 the calculation gives a quadrupole coupling eQVzz of +136.99 mm/s, from Vzz = +70.0 towards a neighbouring O and η = 0.65, with Vzz in 10²¹ V/m².", "At Np3 the calculation gives a quadrupole coupling eQVzz of +90.93 mm/s, from Vzz = +46.5 towards a neighbouring O and η = 0.56, with Vzz in 10²¹ V/m².", "No quadrupole coupling is given as a value, since the f shell may be partly filled, and this calculation can't be relied on for which of its orbitals are filled.", "No hyperfine field is given, since at Np it usually comes mostly from the 5f electrons' orbital moment, which needs spin–orbit coupling.", "The remaining notes are on the crystal's structure and ground state.", "The crystal's relaxation moved far from the starting structure.", "The crystal's relaxation began in space group R-3m with 18 atoms in the primitive cell, and didn't keep that symmetry.", "The magnetic order is undecided, since the lowest states are too close to rank with confidence. The spins lie 7.4 Å or more apart and hardly couple, so they would be paramagnetic at all but the lowest temperatures.", "The gap depends on the order: in r²SCAN+U and on the same k-points, another state, with opposed spins and no net moment, has a gap that is 0.05 eV wider.", "The electrons with a U may settle in several states, and this is the lowest that a search found in this cell."]}, "run_times": {"this_property": ["r²SCAN single point, 2 runs (18 atoms, spin-polarised): 21 s (3×3×3 k-mesh) and 61 s (5×5×5 k-mesh) on 16 vCPUs (Intel Xeon).", "r²SCAN single point with electric field gradients (18 atoms, 5×5×5 k-mesh, spin-polarised, 800 eV cutoff): 2.9 min on 16 vCPUs (Intel Xeon).", "Together these used 68 vCPU-minutes."]}}